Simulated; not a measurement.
{"formula": "Ba8V7O22", "space_group": "C2/m", "property": "dielectric response", "method": {"name": "r²SCAN+U (U = 1 eV on V) finite displacements for the vibrations and the Born charges, by forces and Berry phases, and PBEsol+U (U = 2.4 eV on V) perturbation theory for the electronic permittivity, at 0 K, in its magnetic order and averaged over that order's domains", "program": "dft", "known_error": "In our tests on magnetic insulators, nearly all with a U, PBEsol's electronic permittivity on its own structures was typically 17% above the measured one (17 crystals, whose mean errors ran from 5 to 40%), and in CrN, where it stood in as it does here, both permittivities were about 35% above those of one measured film."}, "notes": ["The indices and the reflectance, at normal incidence, hold well below the gap and above the vibrations, and the polarisability is by Clausius and Mossotti's relation. A single permittivity is a mean over directions, and the single index and the reflectance follow from the mean electronic permittivity. The principal indices are listed lowest first, and the birefringence is their spread.", "Tensors have x along a and y in the plane of a and b, and a Born tensor is that of the atom at its site's listed position, with a row for each direction of the field. An element's sites are numbered in the structure's order.", "The listed frequencies are harmonic, at Γ and transverse, with each degenerate set given once. Stability away from Γ wasn't calculated.", "The remaining notes are on the crystal's structure and ground state.", "In our tests on oxides, the gap in r²SCAN with a U missed measured ones by 0.5 eV on average, and was about as often too wide as too narrow.", "r²SCAN+U can choose the wrong magnetic order, or give one to a crystal that really has none.", "With a U, an order of the d orbitals can distort a crystal far more than it really does."], "caution": "Some of these results are doubtful; see the notes after them.", "structure": {"cell": {"a": 10.033, "b": 5.775, "c": 19.442, "beta": 100.34}, "sites": [["Ba", "4i", 0.1198, 0, 0.3157], ["Ba", "4i", 0.1808, 0, 0.5435], ["Ba", "4i", 0.3171, 0, 0.9526], ["Ba", "4i", 0.3911, 0, 0.1674], ["V", "2a", 0, 0, 0], ["V", "4i", 0.046, 0, 0.1339], ["V", "4i", 0.2549, 0, 0.7679], ["V", "4i", 0.4626, 0, 0.3963], ["O", "4i", 0.0991, 0, 0.7997], ["O", "4i", 0.1714, 0, 0.0615], ["O", "4i", 0.2559, 0, 0.68], ["O", "4i", 0.3174, 0, 0.4317], ["O", "4i", 0.4114, 0, 0.3083], ["O", "8j", 0.0532, 0.2258, 0.934], ["O", "8j", 0.0545, 0.2561, 0.4241], ["O", "8j", 0.1495, 0.2509, 0.1921]], "relaxed_in": "r²SCAN+U (U = 1 eV on V)", "starting_structure": "a measured one from the Crystallography Open Database"}, "values": {"static_permittivity": null, "electronic_permittivity": 6.6, "ionic_permittivity": null, "refractive_index": 2.57, "principal_refractive_indices": [2.23, 2.45, 2.969], "birefringence": 0.739, "reflectance_below_the_gap": 0.193, "electronic_polarisability_Å3_per_formula_unit": 86.1, "static_permittivity_tensor": null, "electronic_permittivity_tensor": [[5.25, 0, 0.45], [0, 8.82, 0], [0.45, 0, 5.73]], "born_charges_e": [{"site": "Ba1", "mean": 2.98, "tensor": [[2.84, 0, 0.22], [0, 2.65, 0], [0.01, 0, 3.44]]}, {"site": "Ba2", "mean": 3.54, "tensor": [[2.83, 0, 0.45], [0, 2.79, 0], [0.05, 0, 4.99]]}, {"site": "Ba3", "mean": 2.49, "tensor": [[3.07, 0, -0.23], [0, 2.95, 0], [-0.02, 0, 1.44]]}, {"site": "Ba4", "mean": 2.72, "tensor": [[2.94, 0, -0.47], [0, 2.99, 0], [-0.07, 0, 2.24]]}, {"site": "V1", "mean": 4.28, "tensor": [[3.38, 0, 0.74], [0, 3.32, 0], [-0.35, 0, 6.15]]}, {"site": "V2", "mean": 2.85, "tensor": [[2.57, 0, 0.26], [0, 4.89, 0], [0.46, 0, 1.1]]}, {"site": "V3", "mean": 3.12, "tensor": [[3.44, 0, -1.07], [0, 2.39, 0], [-1.06, 0, 3.53]]}, {"site": "V4", "mean": 3.82, "tensor": [[3.42, 0, 0.48], [0, 3.36, 0], [0.06, 0, 4.69]]}, {"site": "O1", "mean": -2.08, "tensor": [[-4.34, 0, 1.34], [0, -0.95, 0], [-0.16, 0, -0.93]]}, {"site": "O2", "mean": -2.02, "tensor": [[-2.86, 0, -0.36], [0, -1.68, 0], [-0.06, 0, -1.52]]}, {"site": "O3", "mean": -2.72, "tensor": [[-0.89, 0, -0.3], [0, -1.59, 0], [0.75, 0, -5.69]]}, {"site": "O4", "mean": -2.2, "tensor": [[-2.89, 0, 0.52], [0, -1.36, 0], [1.01, 0, -2.36]]}, {"site": "O5", "mean": -2.1, "tensor": [[-1.19, 0, -0.48], [0, -0.96, 0], [-0.34, 0, -4.15]]}, {"site": "O6", "mean": -2.11, "tensor": [[-2.08, -0.79, -0.07], [-0.38, -2.38, 0.6], [-0.06, -0.18, -1.87]]}, {"site": "O7", "mean": -2.22, "tensor": [[-1.86, 0.86, -0.43], [0.79, -2.65, 0.51], [-0.32, 0.76, -2.16]]}, {"site": "O8", "mean": -1.94, "tensor": [[-1.38, 0.26, 0.13], [-1.49, -3.54, -1.31], [0.15, 0.52, -0.89]]}], "infrared_active_frequencies_cm-1": [37, 44, 45, 70, 82, 83, 89, 109, 110, 118, 121, 127, 137, 138, 142, 143, 151, 154, 158, 165, 172, 173, 191, 199, 228, 253, 267, 298, 313, 335, 336, 350, 353, 357, 362, 368, 375, 378, 384, 404, 407, 428, 494, 497, 529, 595, 614, 668, 696, 795, 800, 810, 848, 864], "permittivity_that_each_adds": null, "other_optical_frequencies_cm-1": [32, 45, 50, 77, 85, 92, 94, 96, 99, 105, 109, 110, 112, 113, 113, 121, 136, 137, 151, 162, 166, 177, 178, 185, 202, 208, 225, 245, 301, 312, 312, 325, 332, 337, 349, 355, 367, 374, 375, 386, 408, 418, 458, 499, 517, 598, 639, 667, 696, 786, 793, 825, 854, 917], "highest_polar_longitudinal_frequency_cm-1": 911}, "ground_state": {"method": "r²SCAN+U", "program": "dft", "energy_above_hull_meV_per_atom": 0, "magnetic_order": "ferromagnetic", "kind_of_order_is_decided_in_this_method": false}, "notes_on_the_results": {"notes": ["Perturbation theory here doesn't take r²SCAN with spin, so the electronic permittivity is PBEsol+U's, on the same structure. HSE06 gave no electronic permittivity. In HSE06 the crystal doesn't keep its magnetic order. So PBEsol stood in for HSE06, with a U of 2.4 eV on V. In our tests PBEsol+U's value was 8 to 34% above HSE06's in seven magnets, and 81% in one with a narrow gap, so it doesn't compare well with another crystal's in HSE06.", "The static permittivity is too unsure to count as a result. A polar vibration, at 37 cm⁻¹, is too near zero to tell whether the crystal would distort, since for such a vibration a real frequency under 60 cm⁻¹ can't be told from an imaginary one. As calculated, the static permittivity would be 35.1 along b, and from 14.8 to 17.8 in the plane of a and c, with a mean of 22.6. The polar vibrations' mean frequency, weighted by what each adds and taken over inverse squares, is only roughly 64 cm⁻¹.", "The lowest optical vibration's kinetic energy is 72% Ba and 27% O, and the highest one's 73% O and 27% V.", "With so narrow a gap the electronic permittivity can be far off.", "The structure's symmetry forbids piezoelectricity.", "For comparison, the crystal was relaxed again and calculated wholly in PBEsol, with a U of 2.4 eV on V. Its volume there is 2.4% smaller. That gives a mean electronic permittivity of 6.72 and no firm static one, with the lowest vibration at 24 cm⁻¹. That relaxation, and any run in PBEsol with phonons or Berry phases, count in this record's times, but not in its values.", "The remaining notes are on the crystal's structure and ground state.", "The crystal's relaxation began in space group R-3m with 37 atoms in the primitive cell, and didn't keep that symmetry.", "The lowest calculated mixture of competing phases rests on the fitted energy of V, with which that metal's compounds are usually off by 0.1 eV for each of its atoms, and seldom by over 0.3. Alloys and other metal-rich compounds of V are left out in r²SCAN+U, and one of them might lower the mixture.", "The magnetic order is undecided, since an order that lay near or below parallel spins in rougher runs has no final run on this structure."]}, "run_times": {"this_property": ["r²SCAN+U finite-difference Γ-point phonons with their ground state (37 atoms, 84 k-points, spin-polarised): 5.6 h on 16 vCPUs (AMD EPYC).", "r²SCAN+U single point with Berry-phase polarisation, 112 runs (37 atoms, 98 k-points, spin-polarised): 7.0 to 21 min each on 16 vCPUs, summing to 22 h.", "HSE06 single point (37 atoms, 16 k-points, spin-polarised): 64 min on 16 vCPUs (AMD EPYC).", "PBEsol+U single point, 6 runs (spin-polarised): from 60 s (74 atoms, 8 k-points) to 14 min (74 atoms, 42 k-points) on 16 vCPUs (AMD EPYC), summing to 31 min.", "PBEsol+U single point (74 atoms, 80 k-points, spin-polarised): 7.5 min on 32 vCPUs (AMD EPYC).", "PBEsol+U search for the lowest filling of the orbitals (74 atoms, 4 k-points, spin-polarised, light settings): 5.2 min on 16 vCPUs (AMD EPYC).", "PBEsol+U single point with band energies, 4 runs (37 atoms, spin-polarised): from 88 s (80 k-points, bands at 38 k-points) to 9.4 min (84 k-points, bands at 132 k-points) on 16 vCPUs (AMD EPYC), summing to 18 min.", "PBEsol+U DFPT permittivity and Born charges with their ground state (37 atoms, 84 k-points, spin-polarised): 73 min on 32 vCPUs (Intel Xeon).", "PBEsol+U relaxation (74 atoms, 20 k-points, spin-polarised, 14 steps): 37 min on 16 vCPUs (AMD EPYC).", "PBEsol+U DFPT Γ-point phonons, permittivity and Born charges with their ground state (37 atoms, 80 k-points, 224-point k-mesh for the field's response in a reduced basis, spin-polarised): 4.3 h on 32 vCPUs (Intel Xeon).", "Together these used 669 vCPU-hours."]}}